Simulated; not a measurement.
{"guest": "H", "face": "hexagonal MoSi₂(10-11)", "about": "H on the face and between the atoms under it. That bears on whether it gathers at the face of a growing film of MoSi2, or is buried in it. The face was cut from the crystal with a = 4.61, c = 6.60 Å, with Si outermost.", "coverage": "1 H atom in the cell, or 1.4 on each nm²", "method": "Plane-wave PAW DFT in VASP 6.6.1, with its usual datasets at 450 eV. rev-vdW-DF2 made the structures, from the proposals of the learned potential PET-MAD. RPBE, BEEF-vdW and r²SCAN+rVV10 are single points on those, with all lengths scaled to each one's own lattice. The face is an ideal one, in a small cell with no other defect, and energies are electronic unless they say otherwise. The slab is Mo18Si40, 10.2 Å thick with its lowest 18 atoms held, in a cell of 0.71 nm² by 23.8 Å. Its k-mesh is 3×3 for structures and 4×4 shifted for energies, which are extrapolated from a Gaussian smearing of 0.2 eV, and have a dipole correction. The slab's runs have no spin, and each state was tested for a magnet from one start in rev-vdW-DF2. Against rev-vdW-DF2's, lengths are +0.5% in RPBE, +0.0% in BEEF-vdW, -0.5% in r²SCAN+rVV10. A depth is measured from the surface that a ball of radius 4 Å traces as it rolls over the film's nuclei. An atom is on the face where that is negative, shallow down to 2.15 Å, and deep from there to 4.3 Å.", "search": "PET-MAD relaxed 224 starts of the atom, on the face and under it, and found 51 minima that leave the other atoms on their sites. DFT relaxed the lowest few of each zone, and also started in up to three shallow holes where PET-MAD has no minimum. A zone's state is the lowest that ended there. Any structure in which whole planes of the film had slid was set aside, even if lower, since these values are for the unfaulted film. PET-MAD then tried 36 bands between near minima, and 48 pushes of the atom. A top is the highest saddle that DFT converged on the lowest route that was found between two states, and was followed down on both sides. A route may begin at any site on the face whose depth is less than −0.8 Å, since moves along the face are taken to be easier. A lower state or route may exist, and a hop this near the face needn't have the bulk's barrier. Last, as a test, each buried state with a film atom over 0.6 Å off its clean site was shaken at random, by about 0.08 Å an atom, and relaxed again. One such shake can miss an unstable state.", "known_errors": ["Our check against measurements, mostly quoted ones, had only lone atoms in pure metals, with no halogen and only two on a lattice site. It added the interstitials' zero-point energies. For the deepest H's energy against the enthalpy of solution in the bulk, in 14 cases (H), rev-vdW-DF2 was off by a mean 0.11 eV (24% of their mean size), and by 21% in the changes between them, which met our mark. The first figure is 42% in RPBE, 52% in BEEF-vdW and 23% in r²SCAN+rVV10. For the face's state against the deepest, beside the enthalpy of segregation, in 15 cases (C, S, Si and H), rev-vdW-DF2 was off by a mean 0.29 eV (23% of their mean size), and by 56% in the changes between them, which missed our mark. The first figure is 25% in RPBE, 25% in BEEF-vdW and 30% in r²SCAN+rVV10. Those on a lattice site were off by 0.70 eV (50%) and 0.75 eV (79%), against measurements that we had marked beforehand as weak.", "For the barriers against measured ones, most of which are of diffusion in the bulk and were set beside the inner hop's, in 15 cases (C, H, N and O), rev-vdW-DF2 was off by a mean 0.24 eV (18% of their mean size), and by 34% in the changes between them, which missed our mark. The first figure is 17% in RPBE, 19% in BEEF-vdW and 19% in r²SCAN+rVV10.", "In random samples, the differences between a case's states and tops moved by a mean 0.01 eV (1% of their mean size) and at most 0.10 eV, in 174 cases, with two more k-points each way in rev-vdW-DF2. Lone atoms' formation energies then moved by a mean 0.01 eV (1% of their mean size) and at most 0.14 eV, in 171 cases. The Bader charges' grid wasn't tested.", "Our DFT code, a second code with its own datasets, differed on the energies between states and tops by a mean 0.02 eV (1% of their mean size) and at most 0.14 eV, in 122 cases, and in r²SCAN+rVV10 by a mean 0.02 eV (1% of their mean size) and at most 0.15 eV, in 122 cases. It didn't repeat the formation energies.", "On lattice sites, a larger slab moved those differences in rev-vdW-DF2 by a mean 0.11 eV (13% of their mean size) and at most 0.53 eV, in 18 cases, and the formation energies by a mean 0.09 eV (5% of their mean size) and at most 0.59 eV, in 20 cases.", "Between the atoms, a larger slab moved those differences in rev-vdW-DF2 by a mean 0.08 eV (4% of their mean size) and at most 0.37 eV, in 9 cases, and the formation energies by a mean 0.05 eV (4% of their mean size) and at most 0.20 eV, in 9 cases.", "With three times the starts, on the same potential, 1 of 119 states and 1 of 15 tops were new or over 0.05 eV lower."], "states": {"on the face": {"formation_energy_eV": {"from": "½ H2, in the gas", "rev-vdW-DF2": -0.44, "RPBE": -0.32, "BEEF-vdW": -0.33, "r²SCAN+rVV10": -0.55, "range": "0.23 eV, 56% of their mean size", "signs": "agree"}, "in_rev-vdW-DF2": {"depth_Å": -1.2, "height_over_the_clean_face's_outermost_atoms_Å": 0.39, "nearest_neighbours_Å": {"Si": [1.63], "Mo": [2.01]}, "bader_charge_e": -0.54, "largest_move_of_a_film_atom_Å": 0.32, "strain_energy_of_the_film_without_its_guests_on_the_structures_mesh_eV": 0.21, "wavenumbers_cm-1": "544 921 1411", "it_and_its_neighbours_Å": "H 0.00 0.00 0.39; Si -0.30 -1.56 0.03; Mo -0.24 1.21 -1.20"}}, "shallow": {"formation_energy_eV": {"from": "½ H2, in the gas", "rev-vdW-DF2": 0.67, "RPBE": 0.81, "BEEF-vdW": 0.8, "r²SCAN+rVV10": 0.64, "range": "0.17 eV, 23% of their mean size", "signs": "agree"}, "energy_over_that_on_the_face_eV": {"rev-vdW-DF2": 1.11, "RPBE": 1.12, "BEEF-vdW": 1.14, "r²SCAN+rVV10": 1.19, "range": "0.08 eV, 7% of their mean size", "signs": "agree"}, "in_rev-vdW-DF2": {"depth_Å": 0.08, "height_over_the_clean_face's_outermost_atoms_Å": -0.85, "nearest_neighbours_Å": {"Mo": [1.95, 2.03], "Si": [1.98, 2.25]}, "bader_charge_e": -0.34, "largest_move_of_a_film_atom_Å": 1.18, "strain_energy_of_the_film_without_its_guests_on_the_structures_mesh_eV": 0.6, "wavenumbers_cm-1": "430 707 820", "it_and_its_neighbours_Å": "H 0.00 0.00 -0.85; Mo -1.18 -1.29 -1.71; Si 0.58 1.30 0.52; Mo 1.27 0.69 -2.27; Si 1.31 -1.82 -0.99"}}, "deep": {"formation_energy_eV": {"from": "½ H2, in the gas", "rev-vdW-DF2": 0.98, "RPBE": 1.11, "BEEF-vdW": 1.19, "r²SCAN+rVV10": 1.02, "range": "0.21 eV, 20% of their mean size", "signs": "agree"}, "energy_over_that_on_the_face_eV": {"rev-vdW-DF2": 1.42, "RPBE": 1.43, "BEEF-vdW": 1.52, "r²SCAN+rVV10": 1.57, "range": "0.15 eV, 10% of their mean size", "signs": "agree"}, "in_rev-vdW-DF2": {"depth_Å": 2.55, "height_over_the_clean_face's_outermost_atoms_Å": -3.31, "nearest_neighbours_Å": {"Si": [1.77, 1.93], "Mo": [1.83, 1.88]}, "bader_charge_e": -0.5, "largest_move_of_a_film_atom_Å": 0.26, "strain_energy_of_the_film_without_its_guests_on_the_structures_mesh_eV": 0.31, "wavenumbers_cm-1": "773 1130 1361", "it_and_its_neighbours_Å": "H 0.00 0.00 -3.31; Si -1.46 -0.63 -2.53; Mo 1.14 -1.08 -2.37; Mo 0.12 -0.17 -5.17; Si 1.25 1.46 -3.44"}}}, "barriers": {"rates": "By transition-state theory for one atom, at kT/h over the highest in free energy of the top and the two states, with no tunnelling or count of equivalent paths. Only that atom vibrates, harmonically and as in rev-vdW-DF2, with modes under 50 cm⁻¹ raised to that. At a top it has the two modes across its own motion.", "°C": [200, 300, 400], "from the face to the shallow state": {"route": "PET-MAD's route has 1 saddle. DFT tried the tops of 3 routes.", "inward": {"barrier_eV": {"rev-vdW-DF2": 1.12, "RPBE": 1.13, "BEEF-vdW": 1.14, "r²SCAN+rVV10": 1.2, "range": "0.08 eV, 7% of their mean size"}, "rev-vdW-DF2_zero_point_change_to_the_top_eV": -0.08, "rev-vdW-DF2_prefactor_at_300_°C_per_s": "1.2e+13", "log10_rate_constant_per_s": {"rev-vdW-DF2": [1.9, 3.9, 5.4], "RPBE": [1.7, 3.8, 5.3], "BEEF-vdW": [1.6, 3.7, 5.2], "r²SCAN+rVV10": [1.0, 3.2, 4.8], "range": [0.9, 0.7, 0.6]}}, "outward": {"barrier_eV": {"rev-vdW-DF2": 0.01, "RPBE": 0.0, "BEEF-vdW": 0.0, "r²SCAN+rVV10": 0.01, "range": "0.01 eV, of values near zero"}, "rev-vdW-DF2_zero_point_change_to_the_top_eV": -0.03, "rev-vdW-DF2_prefactor_at_300_°C_per_s": "8.6e+12", "log10_rate_constant_per_s": {"rev-vdW-DF2": [13.0, 13.1, 13.1], "RPBE": [13.0, 13.1, 13.1], "BEEF-vdW": [13.0, 13.1, 13.1], "r²SCAN+rVV10": [13.0, 13.1, 13.1], "range": [0.0, 0.0, 0.0]}}, "top_in_rev-vdW-DF2": {"depth_Å": -0.09, "height_over_the_clean_face's_outermost_atoms_Å": -0.74, "nearest_neighbours_Å": {"Mo": [1.88, 2.26], "Si": [1.99]}, "bader_charge_e": -0.31, "largest_move_of_a_film_atom_Å": 1.2, "strain_energy_of_the_film_without_its_guests_on_the_structures_mesh_eV": 0.59, "wavenumbers_cm-1": "509 1032", "it_and_its_neighbours_Å": "H 0.00 0.00 -0.74; Mo -0.94 -1.31 -1.71; Si 0.82 1.29 0.53; Mo 1.51 0.66 -2.28"}, "minima_on_its_two_sides_in_rev-vdW-DF2": {"outer": {"is": "on the face", "depth_Å": -0.95, "eV_against_the_top_on_the_structures_mesh": -0.28}, "inner": {"is": "shallow", "depth_Å": 0.06, "eV_against_the_top_on_the_structures_mesh": -0.01}}}, "from the shallow state to the deep state": {"route": "PET-MAD's route has 5 saddles, of which DFT tried the highest 4.", "inward": {"no_single_barrier_or_rate": "In rev-vdW-DF2 on the structures' mesh, the route passes a minimum 0.84 eV under this state, at a depth of -1.5 Å, from which it has to climb 1.26 eV. That minimum would hold the atom, and the top's height wouldn't give the time that this way takes.", "top_over_this_state_eV": {"rev-vdW-DF2": 0.44, "RPBE": 0.42, "BEEF-vdW": 0.49, "r²SCAN+rVV10": 0.5, "range": "0.08 eV, 17% of their mean size"}}, "outward": {"no_single_barrier_or_rate": "In rev-vdW-DF2 on the structures' mesh, the route passes a minimum 1.14 eV under this state, at a depth of -1.5 Å, from which it has to climb 0.84 eV. That minimum would hold the atom, and the top's height wouldn't give the time that this way takes.", "top_over_this_state_eV": {"rev-vdW-DF2": 0.12, "RPBE": 0.11, "BEEF-vdW": 0.11, "r²SCAN+rVV10": 0.13, "range": "0.02 eV, 17% of their mean size"}}, "top_in_rev-vdW-DF2": {"depth_Å": 2.11, "height_over_the_clean_face's_outermost_atoms_Å": -2.83, "nearest_neighbours_Å": {"Si": [1.67, 1.91], "Mo": [1.75]}, "bader_charge_e": -0.58, "largest_move_of_a_film_atom_Å": 0.26, "strain_energy_of_the_film_without_its_guests_on_the_structures_mesh_eV": 0.34, "wavenumbers_cm-1": "1180 1663", "it_and_its_neighbours_Å": "H 0.00 0.00 -2.83; Si -1.45 -0.79 -2.60; Mo 1.18 -1.22 -2.38; Si 1.27 1.29 -3.44"}, "minima_on_its_two_sides_in_rev-vdW-DF2": {"outer": {"is": "shallow", "depth_Å": 1.34, "eV_against_the_top_on_the_structures_mesh": -0.24}, "inner": {"is": "deep", "depth_Å": 2.55, "eV_against_the_top_on_the_structures_mesh": -0.12}}}}, "run_times": ["rev-vdW-DF2 single points on a crystal at several volumes in VASP (9 atoms): 502 s on 16 vCPUs (Intel Xeon).", "RPBE single points on a crystal at several volumes in VASP (9 atoms): 166 s on 16 vCPUs (Intel Xeon).", "BEEF-vdW single points on a crystal at several volumes in VASP (9 atoms): 733 s on 16 vCPUs (AMD EPYC).", "r²SCAN+rVV10 single points on a crystal at several volumes in VASP (9 atoms): 584 s on 16 vCPUs (AMD EPYC).", "a search with the learned potential PET-MAD, 6 runs (58 to 59 atoms): 17 to 1,233 s each on 16 vCPUs (AMD EPYC, Intel Xeon).", "rev-vdW-DF2 relaxation of a slab in VASP, with the learned potential PET-MAD choosing the steps, 19 runs (58 to 59 atoms): 456 to 1,821 s each on 16 vCPUs (AMD EPYC, Intel Xeon).", "rev-vdW-DF2 single point on a slab in VASP, with Bader's charges by critic2, 7 runs (58 to 59 atoms): 258 to 599 s each on 16 vCPUs (AMD EPYC, Intel Xeon).", "RPBE, BEEF-vdW and r²SCAN+rVV10 single points on a slab in VASP, 6 runs (58 to 59 atoms): 1,697 to 3,650 s each on 16 vCPUs (AMD EPYC, Intel Xeon).", "rev-vdW-DF2 test for spin in VASP (58 atoms): 1,044 s on 16 vCPUs (AMD EPYC).", "rev-vdW-DF2 test for spin, force constants of a guest, and single point without it in VASP, 5 runs (59 atoms): 1,558 to 1,960 s each on 16 vCPUs (AMD EPYC, Intel Xeon).", "rev-vdW-DF2 search for a saddle in VASP, with the learned potential PET-MAD choosing the steps, 7 runs (59 atoms): 649 to 1,325 s each on 16 vCPUs (AMD EPYC, Intel Xeon).", "rev-vdW-DF2 relaxations from a saddle's two sides in VASP, with the learned potential PET-MAD choosing the steps, 2 runs (59 atoms): 1,183 to 1,525 s each on 16 vCPUs (AMD EPYC, Intel Xeon).", "rev-vdW-DF2 band between two minima in VASP, with the learned potential PET-MAD choosing the steps (59 atoms): 7,750 s on 32 vCPUs (AMD EPYC).", "rev-vdW-DF2 relaxation of a molecule, and its single points in four functionals, in VASP (2 atoms): 132 s on 16 vCPUs (AMD EPYC)."]}